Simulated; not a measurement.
{"formula": "TlLuTe2", "space_group": "R-3m", "property": "spin–orbit splittings at the band edges", "method": {"name": "r²SCAN with spin–orbit coupling", "program": "dft", "known_error": "In our tests on 11 semiconductors with no atom heavier than tellurium, r²SCAN's split-off energies were typically 5% under the measured ones (in Carrier and Wei, arXiv:cond-mat/0403409), while its gaps are usually too narrow, and its spin splittings have had only one test against measurement (Sakano et al., arXiv:1205.3005)."}, "notes": ["The bands, and so the gap, were made self-consistent with spin–orbit coupling, with no atom moved.", "The crystal has an inversion, which with time reversal keeps every level twofold, so no band's spins are split.", "Coordinates of k are in the reciprocal axes of the conventional cell.", "The remaining notes are on the crystal's structure and ground state.", "Without spin–orbit coupling, a narrow gap in r²SCAN+rVV10 of a compound of Sb, Te, Hg or Tl can be too wide as well as too narrow.", "With spin–orbit coupling a gap in r²SCAN+rVV10 is usually too narrow, so it needn't be nearer the real one than the gap without."], "structure": {"cell": {"a": 4.336, "c": 24.289}, "sites": [["Tl", "3a", 0, 0, 0], ["Lu", "3b", 0, 0, 0.5], ["Te", "6c", 0, 0, 0.2369]], "relaxed_in": "r²SCAN+rVV10", "starting_structure": "a calculated one from the Materials Project"}, "values": {"r²SCAN_gap_without_the_coupling_eV": 0.77, "r²SCAN_gap_with_the_coupling_eV": 0.62, "valence_top_at": "zone-boundary point k = (0, 0, 1.5)", "conduction_bottom_at": "near k = (0, 0.43, 1.44)", "valence_spin_splitting_meV": 0, "valence_spin_splitting_coefficient_α_eV_Å": 0, "conduction_spin_splitting_meV": 0, "conduction_spin_splitting_coefficient_α_eV_Å": 0}, "ground_state": {"method": "r²SCAN+rVV10", "program": "dft", "energy_above_hull_meV_per_atom": 0, "magnetic_order": "none"}, "notes_on_the_results": {"notes": ["Without the coupling, the valence edge at the zone-boundary point k = (0, 0, 1.5) has three levels within 983 meV. With it, the second pair of levels there lies 803 meV lower than the first, and the third 1.56 eV lower. The closest fit to one threefold level has a split-off energy of 935 meV. That doesn't count as a value, since levels so far apart may be unrelated, and fit by chance.", "Without the coupling, the conduction edge isn't a threefold level that lies clear of the other bands, so it gets no split-off energy."]}, "run_times": {"this_property": ["r²SCAN single point, 2 runs (4 atoms): 6 s (81 k-points) and 7 s (338 k-points) on 4 vCPUs.", "r²SCAN single point with band energies, 2 runs (4 atoms, 196 k-points): 7 s (bands at 14 k-points) and 10 s (bands at 99 k-points) on 4 vCPUs.", "r²SCAN+SOC single point with band energies (4 atoms, 108 k-points, with a search for the band edges over many further k-points): 4 s on 16 vCPUs (AMD EPYC).", "Together these used 3.1 vCPU-minutes."]}}